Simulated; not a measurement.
{"formula": "PrCrO4Cl", "space_group": "C2/m", "property": "band gap", "method": {"name": "HSE06, without phonons or spin–orbit coupling", "program": "our DFT code", "known_error": "We have no test on chromates, and in our tests on 35 oxides of other early transition metals with wide gaps, HSE06 lay 1.0 eV above the measured edge of absorption on average."}, "notes": ["The chromate ion also absorbs light below this gap, by an excitation within the ion, so the gap is no edge of absorption.", "HSE06's band edges were sought on its k-mesh, at points where the ground state's bands lie at or near their edges, and where its own levels pointed to a narrower gap. So a place that symmetry doesn't fix is usually taken from those bands, and is only rough.", "Real 4f levels can lie within the gap, and absorb light below it.", "Coordinates of k are in the reciprocal axes of the conventional cell.", "The remaining notes are on the crystal's structure and ground state.", "Pr is calculated as trivalent, with its 4f electrons held in the core, so their moment and levels are left out. Its PAW file is pslibrary's, regenerated with an added f projector that was set by agreement with VASP.", "Pr's filled 4f level can really lie above the anions' bands, and narrow the gap greatly. Pr₂O₃'s measured optical gap is 3.9 eV (quoted by Boust et al., arXiv:2110.00400), while in our test HSE06 gave 5.3 with Pr's 4f shell frozen."], "values": {"band_gap_eV": 2.77, "gap_type": "indirect", "valence_top_at": "Γ", "conduction_bottom_at": "zone-boundary point k = (0, 0, 0.5)", "least_direct_gap_eV": 3.1, "least_direct_gap_at": "near k = (0.23, 0.39, 0.01)"}, "structure": {"cell": {"a": 10.216, "b": 7.396, "c": 6.79, "beta": 104.43}, "sites": [["Pr", "4i", 0.2256, 0, 0.1233], ["Cr", "4i", 0.3625, 0, 0.7357], ["Cl", "4i", 0.0197, 0, 0.7592], ["O", "4i", 0.2862, 0, 0.4971], ["O", "4i", 0.476, 0, 0.2376], ["O", "8j", 0.1837, 0.324, 0.1435]], "relaxed_in": "r²SCAN", "starting_structure": "a calculated one from the Alexandria database"}, "ground_state": {"method": "r²SCAN", "program": "our DFT code", "energy_above_hull_meV_per_atom": 0, "band_gap_eV": 1.9, "magnetic_order_without_4f_moments": "none"}, "run_times": {"this_property": ["Our DFT code, HSE06 single point with band energies (14 atoms, 45 k-points, bands at 8 k-points): 2.9 min on 16 vCPUs (Intel Xeon)."]}}